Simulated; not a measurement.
{"molecule": "Zr(SiH3)(OMe)3", "what": "The cross section and rate for the ionisation of trimethoxo(silyl)zirconium by electrons, with its polarisability, in the gas", "formula": "C3H12O3SiZr", "ligands": {"SiH3": "silyl", "OMe": "methoxo"}, "about": "Each species is calculated as one molecule in vacuum, in its lowest form found. Molecules are chosen to fill series, and some have never been made.", "series": ["The ions of M(SiH3)(OMe)3, in the gas", "The ions of Zr(OMe)3X, in the gas", "The ions of Zr(SiH3)X3, in the gas", "The ions of Zr(SiH3)₄₋ₙ(OMe)ₙ, in the gas"], "method": {"structure": "The lowest form found of the neutral, a singlet, from starts that the learned potential OrbMol-v2 proposed. It was relaxed in ωB97X-D3(BJ), in PySCF.", "cross_section": "The binary-encounter-Bethe (BEB) model of Kim and Rudd (Phys. Rev. A 50, 3954), a formula with no fitted constant, on the binding and kinetic energies of Hartree–Fock orbitals from PySCF 2.15.1. Those are in def2-TZVP. The level with the largest share (97%) of the orbital that ωB97X-D3(BJ)'s ion lacks is moved to ωB97M-V's vertical ionisation energy, as is any that lies above that, and the others keep Hartree–Fock's energies, which are often too deep. The rates depend strongly on those levels, so they're rougher than the peak. It's the total over all the ions that a collision gives, but leaves out excitation followed by autoionisation. Orbitals of like energies are listed together. Atoms beyond Ne have that basis uncontracted, and SBKJC core potentials, after Huo and Kim (Chem. Phys. Lett. 319, 576). Ionisation from those cores is left out.", "on_G₀W₀'s_levels": "The same sum, on ωB97X-D3(BJ)'s orbitals in that basis, with their binding energies from PySCF's G₀W₀ (density-fitted, by analytic continuation), and with no level moved. Each estimates a band of the photoelectron spectrum, without spin–orbit coupling, though beyond about 20 eV a real band often breaks up into satellites. Levels that DFT puts deeper than 40 eV only keep DFT's energies, and are marked so. A level's make-up is Löwdin's, in the free atoms' orbitals.", "dipole_and_polarisability": "ωB97M-V without its VV10 term, in PySCF, with all electrons in x2c-TZVPPall and diffuse functions. The polarisability is the electronic part alone, from the dipole in small static fields."}, "checks_against_measurements": ["On 1 measured peak cross section of a transition metal's compound, BEB on Hartree–Fock's levels is off by 0.30 Å² (2.0%), but that is too few to judge. BEB on G₀W₀'s levels is off by 9.7%.", "The rates, and the cross sections away from the peak, aren't checked.", "On 23 measured first photoelectron bands of transition metals' compounds (mostly closed shells), G₀W₀ is off by a mean of 0.25 eV (2.6%) and at most 0.7 eV, which passes the limit of 5% that was set beforehand. Their deeper levels aren't checked.", "On 16 measured polarisabilities (of hydrides, halides, three metallocenes and OsO4), ωB97M-V is off by a mean of 0.31 Å³ (3.6%), which passes the limit of 6% that was set beforehand, as do its trends. It had no case like this one, so this counts as unchecked."], "vertical_ionisation_energy_eV": {"ωB97M-V": 8.5, "PBE0-D3(BJ)": 8.27, "r²SCAN-D4": 8.12, "B2GP-PLYP-D3(BJ)": 8.28}, "Hartree–Fock_orbitals_[binding_eV,kinetic_eV,electrons]": [[9.1, 16.8, 2, "moved to the ionisation energy"], [12.0, 25.1, 4], [12.0, 53.7, 2], [12.2, 49.8, 2], [12.3, 40.0, 4], [12.7, 46.2, 4], [16.6, 44.2, 4], [16.9, 35.5, 8], [17.2, 42.9, 4], [17.2, 50.5, 2], [18.4, 8.9, 2], [24.7, 44.1, 6], [35.2, 69.7, 4], [35.9, 70.9, 2], [41.7, 41.6, 2], [42.7, 42.4, 4], [69.2, 27.7, 2], [307.0, 436.1, 6], [559.1, 794.4, 6]], "BEB_cross_section_Å²": {"10 eV": 0.427, "12 eV": 0.969, "15 eV": 3.21, "20 eV": 7.44, "30 eV": 14.1, "50 eV": 19.7, "70 eV": 21.0, "100 eV": 20.7, "200 eV": 16.7, "500 eV": 9.94, "1000 eV": 6.06}, "its_peak": {"eV": 78, "Å²": 21.1}, "BEB_rate_coefficient_for_Maxwellian_electrons_m³_per_s": {"kT = 2 eV": {"value": 6.5e-16, "with_the_methods'_highest_and_lowest_ionisation_energies": [6.5e-16, 7.8e-16]}, "kT = 3 eV": {"value": 4.6e-15, "with_the_methods'_highest_and_lowest_ionisation_energies": [4.6e-15, 5.1e-15]}, "kT = 5 eV": {"value": 2.8e-14, "with_the_methods'_highest_and_lowest_ionisation_energies": [2.8e-14, 3e-14]}, "kT = 10 eV": {"value": 1.4e-13, "with_the_methods'_highest_and_lowest_ionisation_energies": [1.4e-13, 1.5e-13]}}, "on_G₀W₀'s_levels": {"G₀W₀_levels_[binding_eV,kinetic_eV,electrons,make-up]": [[8.5, 17.3, 2, "56% Si 3p"], [10.5, 57.7, 2, "76% O 2p"], [10.9, 50.0, 6, "62% O 2p, 21% H 1s"], [11.4, 26.3, 4, "44% H 1s, 27% Si 3p"], [11.5, 41.2, 4, "42% O 2p, 25% H 1s"], [15.3, 42.5, 4, "39% C 2p, 34% O 2p"], [15.5, 34.0, 8, "47% C 2p, 25% O 2p"], [15.7, 44.9, 4, "42% O 2p, 31% C 2p"], [15.7, 52.2, 2, "54% O 2p, 23% C 2p"], [16.6, 8.8, 2, "51% Si 3s, 43% H 1s"], [22.0, 46.1, 6, "35% C 2s, 31% H 1s"], [30.1, 70.9, 6, "61% O 2s"], [37.2, 41.1, 6, "92% Zr 4p"], [60.8, 27.8, 2, "96% Zr 4s", "DFT's"], [280.9, 435.6, 6, "99% C 1s", "DFT's"], [522.8, 793.8, 6, "100% O 1s", "DFT's"]], "BEB_cross_section_Å²": {"10 eV": 0.416, "12 eV": 1.56, "15 eV": 4.33, "20 eV": 9.73, "30 eV": 17.2, "50 eV": 23.1, "70 eV": 24.4, "100 eV": 23.7, "200 eV": 18.9, "500 eV": 11.2, "1000 eV": 6.79}, "its_peak": {"eV": 74, "Å²": 24.4}, "BEB_rate_coefficient_for_Maxwellian_electrons_m³_per_s": {"kT = 2 eV": 8.5e-16, "kT = 3 eV": 6.1e-15, "kT = 5 eV": 3.6e-14, "kT = 10 eV": 1.8e-13}, "agreement": "Its first level, at 8.51 eV, is within 1% of ωB97M-V's vertical ionisation energy. Its peak is 16% above that on Hartree–Fock's levels, and its rate at kT = 3 eV is 33% above theirs."}, "in_ωB97M-V": {"dipole_moment_D": 4.23, "mean_polarisability_Å³": 19.9}, "atoms_in_ωB97X-D3(BJ)_Å": "Zr 0.000 0.000 0.000; Si -1.774 -0.450 2.034; H -1.409 0.250 3.308; H -3.168 0.005 1.721; H -1.905 -1.896 2.403; C -1.123 -1.689 -2.619; O -0.704 -0.991 -1.481; H -1.206 -1.008 -3.484; H -0.407 -2.490 -2.870; H -2.111 -2.147 -2.441; C 2.937 -1.114 1.050; O 1.668 -0.671 0.661; H 3.643 -0.267 1.113; H 3.332 -1.847 0.326; H 2.884 -1.597 2.040; C 0.011 3.270 -0.526; O -0.029 1.899 -0.250; H 1.048 3.644 -0.489; H -0.401 3.478 -1.528; H -0.586 3.825 0.218", "run_times": ["ωB97X-D3(BJ) relaxations of a neutral species, with its vibrations, and its single points in four functionals and with spin–orbit coupling, and its ions at that structure, its Hartree–Fock orbitals and its dipole in small fields, in PySCF (20 atoms): 928 s on 8 vCPUs (AMD EPYC).", "ωB97X-D3(BJ) single points of a neutral and its cation, with the neutral's Hartree–Fock orbitals and G0W0 levels, in PySCF (20 atoms): 233 s on 8 vCPUs (Intel Xeon)."]}